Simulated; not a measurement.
{"formula": "AuNpO2(TeO3)2", "space_group": "C2/m", "property": "effective masses", "method": {"name": "r²SCAN+rVV10 without spin–orbit coupling or phonons, as the bare bands' conductivity masses, averaged over each edge's carriers at 300 K", "program": "The DFT code and BoltzTraP2 26.3.1"}, "notes": ["The layers lie in the bc plane.", "A carrier's mass is the harmonic mean over directions.", "The distance to the next band is the least at one k-point, among the states within 0.1 eV of the edge.", "A density-of-states mass gives the effective density of states at 300 K, and can lie under the conductivity mass where a band isn't parabolic.", "Values are capped at 50 mₑ. A heavier mass is only rough, and the interpolation's noise can make it far too light.", "In reality an actinide's 5f bands are much changed by spin–orbit coupling and by correlation, which are left out, so the figures for any edge that is made of them are only a rough guide.", "Coordinates of k are in the reciprocal axes of the conventional cell.", "The remaining notes are on the crystal's structure and ground state.", "The ground state's two gaps alone don't show whether spin–orbit coupling has inverted the bands.", "Where empty 5f levels set the gap, that in r²SCAN+rVV10 can be far narrower than a hybrid functional's, and we haven't tested it against measurement.", "With spin–orbit coupling a gap in r²SCAN+rVV10 is usually too narrow, unless the bands are inverted, so it needn't be nearer the real one than the gap without."], "caution": "Some of these results are doubtful; see the notes after them.", "structure": {"cell": {"a": 11.865, "b": 5.707, "c": 5.989, "beta": 111.23}, "sites": [["Au", "2a", 0, 0, 0], ["Np", "2d", 0, 0.5, 0.5], ["Te", "4i", 0.2314, 0, 0.7479], ["O", "4i", 0.1705, 0, 0.996], ["O", "4i", 0.4659, 0, 0.1879], ["O", "8j", 0.1363, 0.2355, 0.5448]], "relaxed_in": "r²SCAN+rVV10", "starting_structure": "a calculated one from the Alexandria database"}, "values": {"electron_mass_mₑ": "over 50", "electron_masses_by_direction_mₑ": {"at 10° from c": 46, "along b": "over 50", "at 10° from the normal to the bc plane": "over 50"}, "electron_mass_within_layers_mₑ": "over 50", "electron_density_of_states_mass_mₑ": 31, "effective_density_of_conduction_states_at_300_K_per_cm3": 4.3e+21, "conduction_bottom_at": "near k = (0.45, 0, −0.11)", "distance_to_the_next_conduction_band_eV": 0.27, "hole_mass_mₑ": 6.4, "hole_masses_by_direction_mₑ": {"at 9° from the normal to the ab plane": 3.8, "along b": 7.7, "at 9° from a": 13}, "hole_mass_within_layers_mₑ": 5.2, "hole_density_of_states_mass_mₑ": 12, "effective_density_of_valence_states_at_300_K_per_cm3": 1.1e+21, "valence_top_at": "zone-boundary point k = (0.5, 0.5, −0.5)", "distance_to_the_next_valence_band_eV": 0.02}, "ground_state": {"method": "r²SCAN+rVV10", "program": "dft", "energy_above_hull_meV_per_atom": 151, "magnetic_order": "none"}, "notes_on_the_results": {"notes": ["Electrons, whose edge lies at a point near k = (0.45, 0, −0.11): 45.6 mₑ at 10° from c, 130 along b and 180 at 10° from the normal to the bc plane, with a harmonic mean of 86. Within the layers the mass runs from 46.6 mₑ along c to 130 along b, with a harmonic mean of 69, or 48.3 with the heavier counted as 50. Their density-of-states mass, with all bands and valleys, is 30.8 mₑ. At the edge's own wavevector, the next band lies 0.32 eV higher. Among the states within 0.1 eV of the edge, that vertical distance falls to about 0.27 eV.", "The gap of these bands, 0.37 eV, is well under HSE06's with spin–orbit coupling, 1.08, so their edges may be other states than the real ones, or have other shapes."], "on_the_method": {"known_error": "We have no test on bands as narrow as its electrons' and holes', whose masses depend strongly on the functional, and whose real carriers often hop as small polarons."}}, "run_times": {"this_property": ["r²SCAN+rVV10 single point with band energies, 5 runs (12 atoms, 128 k-points): from 16 s (bands at 88 k-points) to 46 s (bands at 320 k-points) on 16 vCPUs (Intel Xeon), summing to 2.4 min.", "r²SCAN+rVV10 single point with band energies (12 atoms, 128 k-points, bands at 2 k-points): 42 s on 4 vCPUs (Intel Xeon).", "BoltzTraP2, band interpolation and Boltzmann transport (12 atoms, 5 bands, 382 irreducible k-points): 6 s on 4 vCPUs (AMD EPYC).", "Together these used 42 vCPU-minutes."]}}